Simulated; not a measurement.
{"formula": "Pt5Cu3", "space_group": "R-3m", "property": "relaxed structure and formation energy", "method": {"name": "r²SCAN", "program": "dft", "known_error": "On alloys and other crystals with few anions or none in our tests, it missed measured formation enthalpies by 0.05 eV per atom and volumes by 1.5% on average. Its competing phases and elements may have used one too. Put on one zero, their energies agreed within 0.13 meV per atom in nine of ten, but about one magnetic run in fifty ended in another state."}, "notes": ["A learned potential took the relaxation's first steps, and DFT finished it. No distortion of lower symmetry was looked for, except any that an order of spins or orbitals brings, so the crystal may be unstable against one.", "The values with spin–orbit coupling rest on a further run, with no atom moved. All the others leave it out.", "The hull is built from a list of measured and predicted phases of these elements, in the same method. Most of those were relaxed by a learned potential and then loosely by DFT, which in a few left the potential's cell as it was.", "In our tests the cohesive energies of 22 transition metals missed by 0.4 eV per atom on average, and a compound carries its elements' errors in proportion.", "The states at the Fermi level are averaged over about 0.1 eV.", "A label such as Pt1 counts that element's sites, in the structure's order.", "The formation energy is relative to fcc Pt and fcc Cu.", "Our list of phases has no other structure of this formula, so none was compared."], "values": {"formation_energy_eV_per_atom": -0.161, "energy_above_hull_meV_per_atom": 2, "cohesive_energy_eV_per_atom": 5.17, "band_gap_eV": 0.0, "states_at_fermi_level_per_eV_per_atom": 0.51, "unenhanced_sommerfeld_coefficient_mJ_per_K2_per_mol_of_atoms": 1.2, "density_g_per_cm3": 17.2, "volume_Å3_per_atom": 14.07, "magnetic_order": "none", "formation_energy_with_spin_orbit_eV_per_atom": -0.152, "band_gap_with_spin_orbit_eV": 0.0, "states_at_fermi_level_with_spin_orbit_per_eV_per_atom": 0.54, "dimensions_of_bonding": 3, "is_polar": false, "nearest_neighbours_Å": {"Pt–Cu": 2.7, "Pt–Pt": 2.7}, "neighbours": {"Pt1": "6 Pt at 2.70 Å and 6 Cu at 2.72 Å [cuboctahedron]", "Pt2": "6 Cu at 2.70 Å and 6 Pt at 2.72 Å [cuboctahedron]", "Pt3": "8 Pt (2 at 2.70 and 6 at 2.72 Å) and 4 Cu at 2.70 Å [cuboctahedron]", "Cu": "8 Pt (6 at 2.70 and 2 at 2.72 Å) and 4 Cu at 2.72 Å [cuboctahedron]"}, "lowest_mixture_of_other_formulas": [{"formula": "Pt3Cu", "space_group": "Cmmm", "share_of_atoms": 0.5, "formation_energy_eV_per_atom": -0.141, "structure_is_from": "Alexandria"}, {"formula": "PtCu", "space_group": "R-3m", "share_of_atoms": 0.5, "formation_energy_eV_per_atom": -0.184, "structure_is_from": "the Materials Project"}], "energy_above_that_mixture_meV_per_atom": 2}, "structure": {"cell": {"a": 5.436, "c": 13.194}, "sites": [["Pt", "3a", 0, 0, 0], ["Pt", "3b", 0, 0, 0.5], ["Pt", "9d", 0.5, 0, 0.5], ["Cu", "9e", 0.5, 0, 0]], "relaxed_in": "r²SCAN", "before_relaxation": {"source": "a calculated one from the Alexandria database", "space_group": "R-3m", "cell": {"a": 5.482, "c": 13.388}, "sites": [["Pt", "3a", 0, 0, 0], ["Pt", "3b", 0, 0, 0.5], ["Pt", "9d", 0.5, 0, 0.5], ["Cu", "9e", 0.5, 0, 0]]}}, "notes_on_the_results": {"notes": ["The relaxed crystal is itself among the listed phases, one from Alexandria.", "No lower state came from starting with parallel spins."]}, "run_times": {"relaxation_and_ground_state": ["The learned potential PET-MAD, first guess at the structure, which DFT may not use (8 atoms): 14 s on 4 vCPUs (AMD EPYC).", "r²SCAN single point, 5 runs (8 atoms): from 6 s (7×7×7 k-mesh, spin-polarised, light settings) to 11 s (9×9×9 k-mesh) on 4 vCPUs (AMD EPYC), summing to 41 s.", "r²SCAN relaxation (8 atoms, 7×7×7 k-mesh, 5 steps): 12 s on 4 vCPUs (AMD EPYC).", "r²SCAN relaxation (8 atoms, 9×9×9 k-mesh, 5 steps): 9 s on 16 vCPUs (AMD EPYC).", "r²SCAN single point with band energies (8 atoms, 432 k-points, bands at 189 k-points): 13 s on 4 vCPUs (AMD EPYC).", "r²SCAN single point with density of states (8 atoms, 243 k-points, 1,944-point k-mesh for the density of states): 17 s on 4 vCPUs (AMD EPYC).", "r²SCAN+SOC single point with density of states (8 atoms, 243 k-points, 1,944-point k-mesh for the density of states): 15 s on 16 vCPUs (AMD EPYC).", "Together these used 13 vCPU-minutes."]}}